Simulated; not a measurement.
{"formula": "ZnIn2Te4", "space_group": "I-4", "property": "Seebeck coefficient against doping and temperature", "of": {"carriers": "holes"}, "method": {"name": "Boltzmann equation at a constant relaxation time, on HSE06's bands with spin–orbit coupling, as our own script fitted them to its levels and r²SCAN's", "program": "The DFT code and BoltzTraP2 26.3.1"}, "notes": ["BoltzTraP2 interpolated the bands from 204 k-points that symmetry leaves distinct, and misses further points near the edges by about 1 meV.", "Each mass is that of one parabolic band with as many holes and the same conductivity or Seebeck coefficient.", "The values without an axis are for grains of all orientations side by side.", "While one sign of carrier conducts, the coefficient depends on how the relaxation time changes with energy, and not on its length. The second set of values has scattering in proportion to the density of states, which in doped crystals missed measurements by more, nearly always falling short, and sometimes had the wrong sign.", "The highest power factor is sought among the dopings of 10¹⁷ to 10²¹ per cm³ that give the coefficient the carriers' own sign, and leave the Fermi level within 0.5 eV of the gap.", "Doping only moves the Fermi level in the static crystal's bands, which is crude at 10²¹ per cm³. Phonon drag and polarons are left out, and whether the crystal can be so doped or so heated isn't calculated.", "The remaining notes are on the crystal's structure and ground state.", "The gap in r²SCAN+rVV10 is typically 20 to 30% too narrow, by our tests.", "With spin–orbit coupling a gap in r²SCAN+rVV10 is usually too narrow, so it needn't be nearer the real one than the gap without."], "caution": "Some of these results are doubtful; see the notes after them.", "structure": {"cell": {"a": 6.157, "c": 12.335}, "sites": [["Zn", "2a", 0, 0, 0], ["In", "2b", 0, 0, 0.5], ["In", "2c", 0, 0.5, 0.25], ["Te", "8g", 0.2134, 0.2648, 0.8676]], "relaxed_in": "r²SCAN+rVV10", "starting_structure": "a calculated one from the Materials Project"}, "values": {"net_doping_per_cm3": [1e+18, 1e+19, 1e+20, 1e+21], "seebeck_coefficient_microvolt_per_K": {"300 K": [434, 253, 110, 32], "600 K": [558, 363, 184, 63], "900 K": [623, 425, 237, 91]}, "seebeck_coefficient_with_scattering_by_density_of_states_microvolt_per_K": {"300 K": [310, 144, 65, 10], "600 K": [457, 267, 118, 23], "900 K": [533, 338, 163, 37]}, "seebeck_coefficient_by_axis_microvolt_per_K": {"a": {"300 K": [426, 248, 110, 32], "600 K": [556, 361, 184, 63], "900 K": [622, 425, 237, 91]}, "c": {"300 K": [453, 266, 110, 32], "600 K": [563, 366, 184, 62], "900 K": [623, 426, 236, 91]}}, "conductivity_over_relaxation_time_1e18_per_ohm_m_s": {"300 K": [0.056, 0.53, 4.9, 41], "600 K": [0.05, 0.49, 4.8, 40], "900 K": [0.047, 0.46, 4.5, 39]}, "conductivity_over_relaxation_time_by_axis_1e18_per_ohm_m_s": {"a": {"300 K": [0.059, 0.55, 4.9, 41], "600 K": [0.05, 0.5, 4.8, 41], "900 K": [0.047, 0.47, 4.6, 39]}, "c": {"300 K": [0.05, 0.5, 4.9, 40], "600 K": [0.048, 0.48, 4.7, 39], "900 K": [0.046, 0.46, 4.5, 38]}}, "undoped_seebeck_coefficient_microvolt_per_K": {"900 K": -311}, "undoped_seebeck_coefficient_with_scattering_by_density_of_states_microvolt_per_K": {"900 K": -679}, "undoped_seebeck_coefficient_by_axis_microvolt_per_K": {"a": {"900 K": -386}, "c": {"900 K": -95}}, "undoped_conductivity_over_relaxation_time_1e18_per_ohm_m_s": {"900 K": 0.00054}, "undoped_conductivity_over_relaxation_time_by_axis_1e18_per_ohm_m_s": {"a": {"900 K": 0.0006}, "c": {"900 K": 0.00042}}, "undoped_carriers_of_each_sign_per_cm3": {"900 K": 4000000000000000.0}, "fermi_level_below_the_valence_band_top_eV": {"300 K": [-0.05, 0.01, 0.11, 0.39], "600 K": [-0.18, -0.06, 0.08, 0.38], "900 K": [-0.34, -0.16, 0.04, 0.36]}, "conductivity_mass_in_electron_masses": {"300 K": [0.51, 0.53, 0.57, 0.69], "600 K": [0.57, 0.57, 0.59, 0.7], "900 K": [0.61, 0.61, 0.62, 0.73]}, "seebeck_mass_in_electron_masses": {"300 K": [0.63, 0.7, 0.87, 1.1], "600 K": [0.83, 0.84, 0.9, 1.1], "900 K": [0.91, 0.91, 0.94, 1.1]}, "highest_power_factor_over_relaxation_time_1e10_W_per_m_K2_s": {"300 K": 5.9, "600 K": 18, "900 K": 33}, "doping_at_that_power_factor_per_cm3": {"300 K": 9e+19, "600 K": 3e+20, "900 K": 5e+20}, "seebeck_coefficient_at_that_power_factor_microvolt_per_K": {"300 K": 114, "600 K": 120, "900 K": 124}, "gap_of_these_bands_eV": 1.45}, "ground_state": {"method": "r²SCAN+rVV10", "program": "dft", "energy_above_hull_meV_per_atom": 0, "magnetic_order": "none"}, "notes_on_the_results": {"notes": ["The bands are r²SCAN's, corrected by a fit to HSE06's own levels at 42 k-points. Near the edges the fit misses a point that is left out of it by about 2 meV, on average.", "The bands have a gap of 1.45 eV, against a gap of 1.13 eV in r²SCAN with spin–orbit coupling.", "Within 0.3 eV of their top, the valence bands have maxima at Γ (one valley) and at Γ (one valley, 0.06 eV lower).", "The undoped values hang on the gap, and the coefficient above all on the assumption that electrons and holes have the same relaxation time. At 900 K they hold only for a perfect crystal, since a real one's defects can outnumber so few carriers. At 300 and 600 K the gap is too wide for the sums to give them."], "on_the_method": {"known_error": "In our only tests with gaps over 1 eV in r²SCAN, on three oxides and TiCoSb, whose gaps reach 2.2 eV, it fell short of all 14 measured coefficients, typically by a third."}}, "run_times": {"this_property": ["r²SCAN single point, 2 runs (7 atoms): 5 s (36 k-points) and 62 s (200 k-points) on 4 vCPUs.", "r²SCAN single point with band energies, 2 runs (7 atoms, 36 k-points): 14 s (bands at 18 k-points) and 30 s (bands at 62 k-points) on 4 vCPUs.", "r²SCAN+SOC single point with band energies, 4 runs (7 atoms, 36 k-points): from 15 s (bands at 24 k-points) to 49 s (bands at 120 k-points) on 16 vCPUs (AMD EPYC), summing to 1.9 min.", "r²SCAN+SOC single point with band energies (7 atoms, 36 k-points, bands at 5 k-points): 25 s on 4 vCPUs (AMD EPYC).", "Gaussian-process model of a hybrid's correction to the bands, 3 runs: 1 s each on 4 vCPUs (Intel Xeon), summing to 3 s.", "HSE06+SOC single point with band energies, 2 runs (7 atoms, 16 k-points, light settings): 3.5 min (bands at 16 k-points) and 3.9 min (bands at 21 k-points) on 16 vCPUs (AMD EPYC).", "BoltzTraP2, band interpolation and Boltzmann transport (7 atoms, 14 bands, 204 irreducible k-points): 11 s on 4 vCPUs (Intel Xeon).", "BoltzTraP2, band interpolation and search for valleys (7 atoms, 14 bands, 204 irreducible k-points): 12 s on 4 vCPUs (Intel Xeon).", "Together these used 2.7 vCPU-hours."]}}